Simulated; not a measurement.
{"formula": "Rb4Mg3VF12", "space_group": "Im-3m", "property": "magnetic ground state among collinear orders", "method": {"name": "r²SCAN+U (U = 1 eV on V)", "program": "dft", "known_error": "On oxides and halides with a U in our tests, it told rightly whether a magnet has a net moment or is an antiferromagnet in 158 of 184, missed measured ordered moments by 0.3 μB on average, and gave an order to 10 of 11 that really have none. Its competing phases and elements may have used any of our builds. Put on one zero, their energies agreed within 0.13 meV per atom in nine of ten, but about one magnetic run in fifty ended in another state."}, "notes": ["The moments are spins alone, and a site's is that within a sphere whose radius is about 0.4 of its atom's shortest bond.", "In our tests on five chlorides and bromides, the gap in r²SCAN with a U was up to 1.5 eV too narrow. We have tested no fluoride, whose gap may be several eV too narrow."], "caution": "Some of these results are doubtful; see the notes after them.", "values": {"magnetic_order": "ferromagnetic", "kind_of_order_is_decided_in_this_method": false, "net_moment_μB_per_formula_unit": 3.0, "magnetisation_T": 0.13, "site_moments_μB": {"V": 2.29}, "list_of_orders": [{"order": "spins opposed in all of the V–V pairs at 7.08 Å", "energy_meV_per_magnetic_atom": 0.0}, {"order": "spins opposed in half of the V–V pairs at 7.08 Å", "energy_meV_per_magnetic_atom": 0.0}, {"order": "parallel spins", "energy_meV_per_magnetic_atom": 0}, {"order": "no moments", "energy_meV_per_magnetic_atom": 3782}]}, "structure": {"cell": {"a": 8.18}, "sites": [["Rb", "8c", 0.25, 0.25, 0.25], ["Mg", "6b", 0, 0.5, 0.5], ["V", "2a", 0, 0, 0], ["F", "12d", 0.25, 0, 0.5], ["F", "12e", 0.2566, 0, 0]], "relaxed_in": "r²SCAN+U (U = 1 eV on V)", "starting_structure": "a calculated one from the Alexandria database"}, "ground_state": {"method": "r²SCAN+U", "program": "dft", "energy_above_hull_meV_per_atom": 1}, "notes_on_the_results": {"notes": ["By their coarse meshes of k-points, the list's energies can be several meV off.", "The magnetic order is undecided, since the lowest states are too close to rank with confidence. One of them has opposed spins and no net moment, and the values are for another. The spins lie 7.1 Å or more apart and hardly couple, so they would be paramagnetic at all but the lowest temperatures.", "This is the lowest state found from four collinear starts. The list's distances and energies, per V, are from rougher runs with fewer k-points, on the structure relaxed from parallel spins. With the full k-points, and relaxed only where that promised a gain, the best other state lies within 0.1 meV per V of it. The gap depends on the order: in r²SCAN+U and on the same k-points, another state, with opposed spins and no net moment, has a gap that is 0.09 eV wider. In the list, the state at +3782 is a metal."]}}